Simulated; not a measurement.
{"material": "amorphous Ti₀.₅Y₀.₅O₁.₂₇N₀.₃₂ on monolayer MoS₂", "family": "amorphous insulators on monolayer channels", "design": {"channel": "MoS2", "host": "Y", "guest": "Ti", "share": 0.5, "nitrogen": 0.2}, "what": "one periodic stack of amorphous Ti₀.₅Y₀.₅O₁.₂₇N₀.₃₂ and monolayer MoS₂, with two interfaces", "formula": "Mo12Ti22Y22H8N14O60S24", "method": "A stack is periodic, with one perfect trigonal prismatic sheet of 12 formula units between the two faces of a film of the insulator. The film was melted and quenched alone by the learned potential PET-MAD, with every mass set to 25 u, and four hydrogens on each face, which extra anions balance (two H₂O in an oxide). Restraints kept it within 21 Å, the anions apart, and each hydrogen on an anion near its face. That potential, with D3's dispersion, laid the sheet on the film and set the stack's height. Then r²SCAN+rVV10 relaxed its atoms for up to about eight steps at Γ, and r²SCAN at one other k-point lined up the sheet and the film's middle by the potentials at their atoms. The insulator's edges are medians over 6 cells of the glass alone, which PET-MAD quenched and r²SCAN relaxed. They are from PBE0 with 1/ε∞ of exact exchange, in one snapshot of PET-MAD's zero-point and 300 K vibrations. The sheet is cut from the 2H crystal, as r²SCAN+rVV10 relaxes that. Its edges are the free sheet's in HSE06, each moved as spin–orbit coupling moves r²SCAN's. The code is our DFT code, but for the crystal, the spin–orbit shifts and the glass's ε∞, which are VASP's.", "check_against_measurements": {"summary": "This method failed its check, against 20 barriers for holes by photoemission on MoS₂ and WS₂ of one or more layers. A change of insulator was 1.31 eV off (root mean square), where 0.5 was allowed and predicting no change gives 1.28. The values were 1.0 eV off, and the worst, one each of TiO₂ and ZnO, 2.5 eV. Three changes of channel on silica were 0.95 eV off, against 0.57. Six conduction edges by internal photoemission were from 0.4 eV too low to 1.4 eV too high. These figures are from before hydrogen was tethered to the anions in the melt. The channel's gap, which the barrier for electrons subtracts, is unchecked, as are the density, the permittivity and the bonds.", "properties": {}}, "caveats": ["The barriers rest on the dipoles of the film's faces, which the potential and the assumed amount of hydrogen set, and the standard errors leave that out. The potential feels no long-range field, and nothing keeps a film unpolarised. So a stack's barriers are for the film's middle, between faces whose own can differ by 2 eV. An insulator that is grown on a sheet may meet it quite differently, and its screening of the sheet's gap isn't included.", "A stack has a gap if r²SCAN gives it over 0.3 eV at its one k-point. The others are averaged in, and the mean is unsound if they are the majority.", "By our own rule, a cell is partly crystallised if its cations' strongest Bragg peak is over half a perfect crystal's. Glassy ones have 0.15 to 0.4 of it, and some lie between.", "The hybrid's gaps of these glasses can miss those of real films by about 2 eV either way. Silica's is 9.9 eV against a measured 8.9 (Afanas'ev and Stesmans, 2000).", "The quick quench leaves defects in some films, such as molecules of water, or silicon with under four anions."], "against_photoemission": "This very pair wasn't compared. In the check's TiO₂ on monolayer MoS₂, the barrier for holes is within 0.1 eV of one group's measured value. In the check's TiO₂ on multilayer MoS₂, the barrier for holes is 2.49 eV above one group's measured value. Those two groups' measurements conflict by about 2.5 eV, once the calculated change with thickness is allowed for. Nitrogen moves the valence edge, and this design may miss by another amount.", "this_stack": {"electron_barrier_ev": 2.103, "hole_barrier_ev": 0.052, "r2scan_gap_at_one_k_point_ev": 1.56}, "mean_of_all_stacks": {"electron_barrier_ev": 2.065, "hole_barrier_ev": 0.09, "percent_with_a_gap": 100.0}, "partly_crystallised": false, "strongest_bragg_peak_of_the_cations": 0.354, "closest_pair_across_without_hydrogen": {"atoms": "S–O", "angstrom": 2.82}, "hydrogens_on_no_anion": 0, "oxygens_with_two_or_more_hydrogens": 0, "quench_ps": 14.7, "structure_from_learned_potential": {"lattice_angstrom": [[11.0, 0.0, 0.0], [-5.5, 9.526, 0.0], [0.0, 0.0, 23.652]], "sites_fractional": [["Mo", 0.1628, 0.6506, 0.0616], ["S", 0.8286, 0.3169, 0.9976], ["S", 0.8295, 0.3177, 0.1296], ["Mo", 0.3285, 0.9835, 0.0621], ["S", 0.9936, 0.649, 0.9962], ["S", 0.9979, 0.6518, 0.1265], ["Mo", 0.1611, 0.1508, 0.0629], ["S", 0.8273, 0.8188, 0.9974], ["S", 0.8285, 0.8189, 0.1282], ["Mo", 0.3282, 0.4848, 0.0626], ["S", 0.9949, 0.1515, 0.9971], ["S", 0.9958, 0.1517, 0.1289], ["Mo", 0.4953, 0.8191, 0.0635], ["S", 0.1614, 0.4828, 0.9965], ["S", 0.1625, 0.4853, 0.1283], ["Mo", 0.4946, 0.3166, 0.0632], ["S", 0.1614, 0.9844, 0.9965], ["S", 0.1598, 0.9807, 0.1267], ["Mo", 0.661, 0.6508, 0.0632], ["S", 0.329, 0.3176, 0.9972], ["S", 0.3282, 0.3182, 0.1287], ["Mo", 0.8282, 0.9859, 0.0632], ["S", 0.4959, 0.6536, 0.9976], ["S", 0.4941, 0.6512, 0.1288], ["Mo", 0.662, 0.1513, 0.0634], ["S", 0.3295, 0.819, 0.9967], ["S", 0.3269, 0.8171, 0.1283], ["Mo", 0.8281, 0.4826, 0.0633], ["S", 0.4958, 0.1514, 0.9972], ["S", 0.4928, 0.1492, 0.1278], ["Mo", 0.9938, 0.8162, 0.0616], ["S", 0.6613, 0.4823, 0.9983], ["S", 0.661, 0.4839, 0.1291], ["Mo", 0.9952, 0.3175, 0.0631], ["S", 0.6612, 0.9854, 0.9979], ["S", 0.6618, 0.9854, 0.1294], ["O", 0.5072, 0.9131, 0.4956], ["O", 0.9561, 0.6287, 0.5274], ["O", 0.4417, 0.9678, 0.3893], ["Y", 0.4479, 0.2385, 0.6315], ["O", 0.1828, 0.8385, 0.8631], ["Ti", 0.5847, 0.7872, 0.8722], ["N", 0.1857, 0.5101, 0.6632], ["Ti", 0.4724, 0.0749, 0.3251], ["Y", 0.9563, 0.0745, 0.4394], ["O", 0.2228, 0.0971, 0.7996], ["O", 0.2627, 0.7169, 0.5663], ["Ti", 0.9502, 0.1136, 0.5815], ["O", 0.0981, 0.7776, 0.339], ["O", 0.5461, 0.7903, 0.5897], ["O", 0.638, 0.0386, 0.3194], ["Y", 0.3607, 0.7532, 0.4299], ["Y", 0.4477, 0.1508, 0.7639], ["Ti", 0.5273, 0.33, 0.483], ["Y", 0.6755, 0.7022, 0.43], ["Ti", 0.326, 0.8144, 0.8152], ["O", 0.0979, 0.0667, 0.3738], ["O", 0.0908, 0.3285, 0.5554], ["Y", 0.7967, 0.8271, 0.6922], ["Y", 0.0368, 0.5218, 0.5823], ["O", 0.5984, 0.8094, 0.2432], ["Y", 0.1182, 0.8563, 0.2478], ["O", 0.1285, 0.2933, 0.4275], ["O", 0.9278, 0.8499, 0.4423], ["Ti", 0.4827, 0.8122, 0.7226], ["O", 0.3565, 0.8107, 0.6703], ["N", 0.773, 0.0769, 0.5598], ["O", 0.2028, 0.8216, 0.4634], ["O", 0.4958, 0.6616, 0.6847], ["N", 0.9413, 0.5219, 0.3984], ["O", 0.3588, 0.6894, 0.3372], ["O", 0.9149, 0.9765, 0.7679], ["O", 0.0323, 0.0664, 0.5227], ["O", 0.4091, 0.51, 0.2625], ["O", 0.8691, 0.2145, 0.4005], ["N", 0.3721, 0.9314, 0.2721], ["Ti", 0.983, 0.8415, 0.3644], ["O", 0.8208, 0.6593, 0.7709], ["Ti", 0.0299, 0.3989, 0.4075], ["O", 0.6148, 0.4663, 0.3063], ["O", 0.8183, 0.2239, 0.7368], ["O", 0.8621, 0.3759, 0.6364], ["N", 0.1443, 0.544, 0.4656], ["Ti", 0.6572, 0.8985, 0.5271], ["N", 0.9488, 0.8977, 0.295], ["N", 0.1868, 0.8106, 0.7543], ["O", 0.3818, 0.1882, 0.3461], ["O", 0.9949, 0.5001, 0.7453], ["O", 0.5654, 0.2156, 0.2577], ["O", 0.6744, 0.947, 0.6998], ["O", 0.9446, 0.1546, 0.2676], ["Ti", 0.1719, 0.878, 0.6686], ["Y", 0.9641, 0.8441, 0.5407], ["Ti", 0.2738, 0.25, 0.3844], ["O", 0.7392, 0.6213, 0.6519], ["O", 0.5305, 0.1709, 0.4872], ["Y", 0.1235, 0.1305, 0.715], ["Y", 0.3496, 0.4808, 0.7401], ["O", 0.3063, 0.0703, 0.6945], ["Y", 0.7032, 0.1435, 0.6445], ["O", 0.8544, 0.4554, 0.294], ["O", 0.7268, 0.9405, 0.4509], ["Ti", 0.6534, 0.6075, 0.8082], ["O", 0.6065, 0.7487, 0.7919], ["Ti", 0.0627, 0.0975, 0.289], ["Ti", 0.3623, 0.6814, 0.6143], ["Y", 0.7581, 0.0367, 0.7855], ["Ti", 0.3045, 0.4988, 0.3215], ["N", 0.4878, 0.9601, 0.7798], ["Y", 0.8103, 0.495, 0.6973], ["Y", 0.2827, 0.4424, 0.4882], ["O", 0.6314, 0.7804, 0.3501], ["O", 0.3463, 0.2738, 0.4633], ["Y", 0.8252, 0.2383, 0.3046], ["Y", 0.5893, 0.6048, 0.589], ["O", 0.6569, 0.2633, 0.3676], ["Ti", 0.048, 0.6437, 0.46], ["O", 0.5355, 0.3921, 0.5565], ["Y", 0.7161, 0.7019, 0.2787], ["O", 0.0609, 0.6779, 0.6551], ["O", 0.1976, 0.0933, 0.2429], ["N", 0.5002, 0.4187, 0.7942], ["O", 0.6457, 0.4702, 0.4346], ["O", 0.1803, 0.9331, 0.5933], ["O", 0.4672, 0.647, 0.4686], ["Y", 0.41, 0.3067, 0.2628], ["Ti", 0.1995, 0.3697, 0.6239], ["O", 0.5049, 0.0875, 0.6036], ["N", 0.321, 0.6693, 0.7681], ["Ti", 0.0283, 0.5744, 0.3207], ["Y", 0.0333, 0.8502, 0.7966], ["Ti", 0.9997, 0.3361, 0.7122], ["Y", 0.3574, 0.9566, 0.5363], ["N", 0.6565, 0.6518, 0.8829], ["N", 0.009, 0.211, 0.6559], ["O", 0.4116, 0.7661, 0.8764], ["O", 0.6004, 0.2844, 0.6988], ["O", 0.1308, 0.6531, 0.2481], ["O", 0.8088, 0.6713, 0.3604], ["N", 0.3085, 0.3204, 0.6685], ["Y", 0.6442, 0.0963, 0.4314], ["Ti", 0.7264, 0.4543, 0.3593], ["O", 0.3762, 0.4539, 0.3833], ["Ti", 0.1635, 0.6457, 0.7202], ["O", 0.8975, 0.9349, 0.6135], ["O", 0.2196, 0.2871, 0.3123], ["O", 0.0306, 0.894, 0.6995], ["O", 0.3561, 0.5164, 0.579], ["O", 0.1198, 0.3154, 0.7602], ["O", 0.8866, 0.6824, 0.2312], ["N", 0.0945, 0.4472, 0.3337], ["O", 0.714, 0.9626, 0.8725], ["Ti", 0.5364, 0.8415, 0.3047], ["O", 0.7283, 0.7563, 0.5268], ["H", 0.8661, 0.5869, 0.2264], ["H", 0.5549, 0.166, 0.2228], ["H", 0.411, 0.9572, 0.2319], ["H", 0.2307, 0.6922, 0.2545], ["H", 0.4603, 0.3989, 0.835], ["H", 0.6703, 0.6105, 0.919], ["H", 0.1892, 0.8381, 0.9037], ["H", 0.2124, 0.145, 0.8317]]}, "structure_after_r2scan": {"lattice_angstrom": [[11.0, 0.0, 0.0], [-5.5, 9.526, 0.0], [0.0, 0.0, 23.652]], "sites_fractional": [["Mo", 0.1364, 0.6172, 0.0627], ["S", 0.8041, 0.2846, 0.9972], ["S", 0.8029, 0.2839, 0.1296], ["Mo", 0.3026, 0.9501, 0.0627], ["S", 0.9689, 0.6169, 0.9966], ["S", 0.9706, 0.6159, 0.1282], ["Mo", 0.1362, 0.1183, 0.0642], ["S", 0.8036, 0.7865, 0.9983], ["S", 0.8029, 0.7859, 0.1297], ["Mo", 0.3035, 0.4524, 0.0638], ["S", 0.9704, 0.1183, 0.9977], ["S", 0.9702, 0.1185, 0.1302], ["Mo", 0.47, 0.7857, 0.0638], ["S", 0.1368, 0.4505, 0.9972], ["S", 0.1368, 0.4522, 0.1299], ["Mo", 0.4693, 0.2849, 0.0634], ["S", 0.1349, 0.9512, 0.9976], ["S", 0.1348, 0.948, 0.1286], ["Mo", 0.6361, 0.6192, 0.0639], ["S", 0.3024, 0.2847, 0.9978], ["S", 0.3041, 0.2863, 0.1301], ["Mo", 0.8033, 0.9526, 0.0639], ["S", 0.4696, 0.6193, 0.9979], ["S", 0.4695, 0.6196, 0.13], ["Mo", 0.6365, 0.1179, 0.0628], ["S", 0.303, 0.7843, 0.9971], ["S", 0.3024, 0.7839, 0.1292], ["Mo", 0.8031, 0.4507, 0.0633], ["S", 0.4692, 0.1181, 0.9968], ["S", 0.4688, 0.1165, 0.1282], ["Mo", 0.9682, 0.7824, 0.0633], ["S", 0.636, 0.4517, 0.9979], ["S", 0.6364, 0.4517, 0.13], ["Mo", 0.9705, 0.2847, 0.0637], ["S", 0.6361, 0.9503, 0.9976], ["S", 0.6365, 0.9531, 0.1298], ["O", 0.5158, 0.9208, 0.4953], ["O", 0.9681, 0.6417, 0.5269], ["O", 0.4563, 0.9742, 0.3875], ["Y", 0.4531, 0.2458, 0.6307], ["O", 0.1854, 0.8439, 0.8629], ["Ti", 0.5896, 0.8037, 0.8692], ["N", 0.1952, 0.5196, 0.6647], ["Ti", 0.4815, 0.0838, 0.3245], ["Y", 0.9638, 0.0837, 0.4394], ["O", 0.2334, 0.1093, 0.7988], ["O", 0.2728, 0.7262, 0.5671], ["Ti", 0.9592, 0.1265, 0.5811], ["O", 0.1032, 0.7858, 0.3401], ["O", 0.5555, 0.7986, 0.589], ["O", 0.6454, 0.0474, 0.3146], ["Y", 0.3717, 0.7615, 0.4292], ["Y", 0.4566, 0.1606, 0.763], ["Ti", 0.533, 0.338, 0.4824], ["Y", 0.6834, 0.7109, 0.4307], ["Ti", 0.3333, 0.8248, 0.8148], ["O", 0.1053, 0.0751, 0.374], ["O", 0.0978, 0.3394, 0.5557], ["Y", 0.8045, 0.8386, 0.6916], ["Y", 0.0466, 0.534, 0.5825], ["O", 0.603, 0.811, 0.2427], ["Y", 0.1262, 0.8674, 0.2507], ["O", 0.1361, 0.3027, 0.4271], ["O", 0.9366, 0.859, 0.4432], ["Ti", 0.4936, 0.825, 0.7227], ["O", 0.3657, 0.8203, 0.6708], ["N", 0.7817, 0.0885, 0.5589], ["O", 0.2163, 0.8305, 0.462], ["O", 0.5036, 0.6723, 0.6846], ["N", 0.9474, 0.5283, 0.3978], ["O", 0.3631, 0.6967, 0.3356], ["O", 0.9233, 0.9863, 0.7679], ["O", 0.0412, 0.0777, 0.5227], ["O", 0.4132, 0.5137, 0.2604], ["O", 0.8758, 0.2226, 0.4], ["N", 0.3781, 0.9396, 0.2715], ["Ti", 0.9892, 0.8509, 0.3655], ["O", 0.8278, 0.671, 0.7715], ["Ti", 0.0371, 0.4066, 0.4074], ["O", 0.6226, 0.4749, 0.3058], ["O", 0.8245, 0.2371, 0.7366], ["O", 0.8719, 0.3888, 0.6365], ["N", 0.1522, 0.5523, 0.4654], ["Ti", 0.6671, 0.9083, 0.5271], ["N", 0.954, 0.908, 0.2961], ["N", 0.1958, 0.8234, 0.7541], ["O", 0.3886, 0.1953, 0.3465], ["O", 0.0047, 0.5127, 0.7452], ["O", 0.5693, 0.2233, 0.2559], ["O", 0.6838, 0.96, 0.7002], ["O", 0.9537, 0.1666, 0.2655], ["Ti", 0.1796, 0.8884, 0.6685], ["Y", 0.972, 0.8552, 0.5415], ["Ti", 0.2799, 0.2588, 0.3843], ["O", 0.7485, 0.6331, 0.6516], ["O", 0.5347, 0.1778, 0.4871], ["Y", 0.1301, 0.1401, 0.7153], ["Y", 0.3548, 0.4909, 0.7394], ["O", 0.3143, 0.0801, 0.6939], ["Y", 0.7123, 0.1571, 0.6452], ["O", 0.861, 0.4642, 0.2925], ["O", 0.7348, 0.9483, 0.4506], ["Ti", 0.6603, 0.6206, 0.8083], ["O", 0.6164, 0.7624, 0.7905], ["Ti", 0.0684, 0.1073, 0.2885], ["Ti", 0.373, 0.6906, 0.6154], ["Y", 0.7707, 0.0519, 0.7855], ["Ti", 0.31, 0.5063, 0.3199], ["N", 0.4977, 0.9701, 0.7803], ["Y", 0.8192, 0.5062, 0.6976], ["Y", 0.2886, 0.4498, 0.4894], ["O", 0.6357, 0.7892, 0.3508], ["O", 0.3532, 0.2841, 0.4623], ["Y", 0.8327, 0.2479, 0.3042], ["Y", 0.5974, 0.6129, 0.5883], ["O", 0.6639, 0.2695, 0.3663], ["Ti", 0.0587, 0.6544, 0.4595], ["O", 0.5396, 0.4, 0.5557], ["Y", 0.7224, 0.7101, 0.2798], ["O", 0.0698, 0.6879, 0.6552], ["O", 0.2023, 0.1008, 0.2419], ["N", 0.5101, 0.4328, 0.7927], ["O", 0.6532, 0.4777, 0.4342], ["O", 0.1883, 0.9428, 0.5927], ["O", 0.4745, 0.6525, 0.4687], ["Y", 0.4157, 0.3132, 0.2641], ["Ti", 0.2064, 0.3787, 0.6245], ["O", 0.513, 0.0962, 0.6038], ["N", 0.3297, 0.6806, 0.7692], ["Ti", 0.0342, 0.5815, 0.3203], ["Y", 0.0412, 0.8614, 0.7965], ["Ti", 0.0078, 0.3472, 0.7128], ["Y", 0.3656, 0.9623, 0.5371], ["N", 0.6569, 0.6659, 0.8836], ["N", 0.0157, 0.2219, 0.6564], ["O", 0.4197, 0.7834, 0.8794], ["O", 0.6081, 0.2941, 0.6973], ["O", 0.1375, 0.6638, 0.2472], ["O", 0.8157, 0.6796, 0.3609], ["N", 0.3154, 0.3297, 0.6689], ["Y", 0.6524, 0.1054, 0.4329], ["Ti", 0.7329, 0.462, 0.3595], ["O", 0.384, 0.4636, 0.3813], ["Ti", 0.1723, 0.658, 0.72], ["O", 0.9055, 0.9473, 0.6135], ["O", 0.2246, 0.2945, 0.3122], ["O", 0.0378, 0.9039, 0.699], ["O", 0.3637, 0.5253, 0.5798], ["O", 0.126, 0.3239, 0.7608], ["O", 0.8937, 0.6921, 0.23], ["N", 0.0996, 0.4545, 0.333], ["O", 0.7218, 0.9785, 0.8726], ["Ti", 0.5423, 0.8497, 0.3038], ["O", 0.737, 0.7657, 0.5268], ["H", 0.8764, 0.5967, 0.2312], ["H", 0.552, 0.1656, 0.2229], ["H", 0.4152, 0.9563, 0.2308], ["H", 0.2373, 0.7034, 0.2543], ["H", 0.4629, 0.4064, 0.8321], ["H", 0.6465, 0.6039, 0.9173], ["H", 0.1955, 0.8438, 0.9033], ["H", 0.224, 0.1583, 0.8309]]}, "definitions": "The barrier for holes is the channel's valence edge less the insulator's, and that for electrons is the insulator's conduction edge less the channel's. By our own rule, the glass's valence edge passes over one filled level for every 20 anions, which in oxides usually puts it 0.2 to 0.7 eV under the highest, and with nitrogen can put it further. Its conduction edge passes over up to as many empty levels that are spread over fewer than ten atoms.", "run_times": ["r²SCAN and HSE06 on the channel in our DFT code, 2 runs (3 to 12 atoms): 8 to 30 s each on 16 vCPUs (AMD EPYC, Intel Xeon).", "melt, quench and vibrations of the glass with PET-MAD, 6 runs (104 atoms): 1,486 to 3,245 s each on 4 vCPUs (AMD EPYC).", "r²SCAN relaxation of the glass in our DFT code, 6 runs (104 atoms): 222 to 560 s each on 16 vCPUs (AMD EPYC).", "levels of the glass in our DFT code, once with HSE06 and twice with dielectric-dependent PBE0, 6 runs (104 atoms): 264 to 636 s each on 16 vCPUs (AMD EPYC, Intel Xeon).", "melt and quench of the film with PET-MAD, 16 runs (126 atoms): 1,068 to 2,293 s each on 4 vCPUs (AMD EPYC, Intel Xeon).", "relaxation of the sheet on the film with PET-MAD and D3, 16 runs (162 atoms): 354 to 714 s each on 4 vCPUs (AMD EPYC, Intel Xeon).", "r²SCAN+rVV10 relaxation of the stack in our DFT code, 16 runs (162 atoms): 73 to 143 s each on 16 vCPUs (AMD EPYC, Intel Xeon)."]}